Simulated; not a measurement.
{"formula": "RbPtSi", "space_group": "Cmce", "property": "electric field gradients and quadrupole couplings", "method": {"name": "r²SCAN", "program": "dft", "known_error": "These runs use's own PAW data, which differ from the ground state's."}, "notes": ["The gradients are for atoms at rest. Vzz is the tensor's principal value of largest size. A coupling is the size of eQVzz/h, for the isotope's tabulated quadrupole moment Q (Stone, IAEA, INDC(NDS)-0833, 2021).", "Spin–orbit coupling is left out, which can move the gradients at and beside Pt. In our tests it moved some heavy elements' by next to nothing, and Bi's in Bi₂Se₃ by over half.", "We haven't compared a gradient at Pt with measurement, so the known error doesn't cover it."], "caution": "Some of these results are doubtful; see the notes after them.", "structure": {"cell": {"a": 11.442, "b": 7.806, "c": 7.806}, "sites": [["Rb", "8d", 0.1954, 0, 0], ["Pt", "8f", 0, 0.1279, 0.3721], ["Si", "8f", 0, 0.1675, 0.6674]], "relaxed_in": "r²SCAN", "starting_structure": "a calculated one from the Alexandria database"}, "values": {"sites": {"Rb": {"Vzz_1e21_V_per_m2": -5.56, "asymmetry": 0.13, "isotope": "87Rb", "quadrupole_coupling_size_MHz": 17.9, "highest_NQR_line_MHz": 8.99}, "Pt": {"Vzz_1e21_V_per_m2": -21.2, "asymmetry": 1.0}, "Si": {"Vzz_1e21_V_per_m2": -7.16, "asymmetry": 1.0}}}, "ground_state": {"method": "r²SCAN", "program": "dft", "energy_above_hull_meV_per_atom": 0, "magnetic_order": "none"}, "notes_on_the_results": {"notes": ["By Löwdin's projections in the DFT code, Pt's d orbitals hold 9.06 electrons, and dxy + dx²−y² − (dxz + dyz)/2 − dz² is +0.21, with z along the axis of Vzz. These counts move charge from anions to cations, so they compare only between sites with like neighbours, and to about 0.03 electron. A positive imbalance makes Vzz more positive, but uneven p orbitals, which aren't counted, often outweigh it.", "The gradient at Pt is what is left of large parts that cancel.", "At Rb and Si, a coarser mesh of k-points may change the gradient by up to a quarter, or by 0.04 × 10²¹ V/m² where it is small.", "Where the asymmetry is near 1, Vzz's sign and axis say little."]}, "run_times": {"this_property": ["r²SCAN single point with electric field gradients (12 atoms, 512 k-points): 50 s on 4 vCPUs (Intel Xeon).", "r²SCAN single point with electric field gradients on a coarser k-mesh as a check (12 atoms, 300 k-points): 51 s on 4 vCPUs (Intel Xeon).", "r²SCAN single point (12 atoms, 300 k-points): 19 s on 16 vCPUs (Intel Xeon).", "Together these used 12 vCPU-minutes."]}}